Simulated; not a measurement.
{"formula": "NH4AgCl3", "space_group": "P-4m2", "property": "relaxed structure and formation energy", "method": {"name": "r²SCAN", "program": "dft", "known_error": "On oxides and halides in our tests, it missed measured formation enthalpies by 0.07 eV per atom and volumes by 1% on average. Its competing phases and elements may have used any of our builds. Put on one zero, their energies agreed within 0.13 meV per atom in nine of ten, but about one magnetic run in fifty ended in another state."}, "notes": ["A learned potential took the relaxation's first steps, and DFT finished it. No distortion of lower symmetry was looked for, except any that an order of spins or orbitals brings, so the crystal may be unstable against one.", "The hull is built from a list of measured and predicted phases of these elements, in the same method. Most of those were relaxed by a learned potential and then loosely by DFT, which in a few left the potential's cell as it was.", "In our tests the cohesive energies of 22 transition metals missed by 0.4 eV per atom on average, and a compound carries its elements' errors in proportion.", "The states at the Fermi level are averaged over about 0.1 eV.", "The formation energy leaves out zero-point energy, which matters with so much hydrogen, and in our tests those of compounds rich in N–H bonds lay 0.06 to 0.19 eV per atom below their measured enthalpies.", "A label such as Cl1 counts that element's sites, in the structure's order.", "The formation energy is relative to fcc Ag, N₂ molecules, H₂ molecules and Cl₂ molecules.", "Our list of phases has no other structure of this formula, so none was compared."], "caution": "Some of these results are doubtful; see the notes after them.", "values": {"formation_energy_eV_per_atom": -0.647, "energy_above_hull_meV_per_atom": 0, "cohesive_energy_eV_per_atom": 2.97, "band_gap_eV": 0.0, "states_at_fermi_level_per_eV_per_atom": 0.13, "unenhanced_sommerfeld_coefficient_mJ_per_K2_per_mol_of_atoms": 0.32, "density_g_per_cm3": 2.96, "volume_Å3_per_atom": 14.49, "magnetic_order": "none", "dimensions_of_bonding": 3, "is_polar": false, "nearest_neighbours_Å": {"N–H": 1.03, "H–Cl": 2.5, "Ag–Cl": 2.51}, "neighbours": {"Ag": "6 Cl (2 at 2.51 and 4 at 2.55 Å) [AgCl₆ octahedron]", "N": "4 H at 1.03 Å", "H": "1 N at 1.03 Å, facing 1 Cl at 2.50 Å (N–H···Cl 169°)", "Cl1": "2 Ag at 2.51 Å (180° apart)", "Cl2": "2 H at 2.50 Å (bonded to other atoms) and 2 Ag at 2.55 Å (Ag–Cl–Ag 176°)"}, "lowest_mixture_of_other_formulas": [{"formula": "NH4Cl", "space_group": "P-43m", "share_of_atoms": 0.494, "formation_energy_eV_per_atom": -0.664, "structure_is_from": "the Materials Project"}, {"formula": "Ag3Cl5", "space_group": "C2/m", "share_of_atoms": 0.296, "formation_energy_eV_per_atom": -0.584, "structure_is_by_analogy": true}, {"formula": "NH4(HCl)3Cl", "space_group": "R3c", "share_of_atoms": 0.198, "formation_energy_eV_per_atom": -0.633, "structure_is_by_analogy": true}, {"formula": "N2", "space_group": "Pa-3", "share_of_atoms": 0.012, "formation_energy_eV_per_atom": -0.016, "structure_is_from": "the Materials Project"}], "energy_above_that_mixture_meV_per_atom": -21}, "structure": {"cell": {"a": 5.096, "c": 5.021}, "sites": [["Ag", "1a", 0, 0, 0], ["N", "1c", 0.5, 0.5, 0.5], ["H", "4k", 0.3359, 0.5, 0.3815], ["Cl", "1d", 0, 0, 0.5], ["Cl", "2g", 0, 0.5, 0.0193]], "relaxed_in": "r²SCAN", "before_relaxation": {"source": "a calculated one from the Alexandria database", "space_group": "P-4m2", "cell": {"a": 5.166, "c": 5.076}, "sites": [["Ag", "1a", 0, 0, 0], ["N", "1c", 0.5, 0.5, 0.5], ["H", "4k", 0.3366, 0.5, 0.3816], ["Cl", "1d", 0, 0, 0.5], ["Cl", "2g", 0, 0.5, 0.0351]]}}, "notes_on_the_results": {"notes": ["Through its 6 Cl, Ag shares corners with 6 Ag (Ag–Cl–Ag 176 to 180°). That count leaves out N.", "The relaxed crystal is itself among the listed phases, one from Alexandria.", "No lower state came from starting with parallel or opposed spins.", "In our runs, under 1% of the halogen-rich crystals that began from a measured structure were metals without moments. So the real crystal may distort, split its valences or take moments, and have a gap, though HSE06 seldom opened one in such a metal's own structure."]}, "run_times": {"relaxation_and_ground_state": ["The learned potential PET-MAD, first guess at the structure, which DFT may not use (9 atoms): 9 s on 4 vCPUs (AMD EPYC).", "r²SCAN single point, 13 runs: from 8 s (9 atoms, 128 k-points, light settings) to 40 s (18 atoms, 64 k-points, spin-polarised, light settings) on 4 vCPUs (Intel Xeon), summing to 4.6 min.", "r²SCAN relaxation (9 atoms, 288 k-points, 5 steps): 23 s on 4 vCPUs (Intel Xeon).", "r²SCAN relaxation (9 atoms, 686 k-points, 4 steps): 11 s on 16 vCPUs (AMD EPYC).", "r²SCAN single point with band energies (9 atoms, 320 k-points, bands at 168 k-points): 16 s on 16 vCPUs (AMD EPYC).", "Together these used 28 vCPU-minutes."]}}